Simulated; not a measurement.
{"material": "A free film of monoclinic (P2₁/c) ZrO2 with (010) faces, 6 layers of cations thick, at -3% biaxial strain, bare", "series": ["A free film of monoclinic (P2₁/c) ZrO2 with (010) faces, 6 layers of cations thick, bare. What changes is the strain.", "A free film of ZrO2 with faces that come from the fluorite cube's {100}, 6 layers of cations thick, at -3% biaxial strain, bare. What changes is the phase and its face.", "A free film of a compound in the phase monoclinic (P2₁/c) with (010) faces, 6 layers of cations thick, at -3% biaxial strain, bare. What changes is the compound."], "method": "Plane-wave PAW DFT in VASP 6.6.1, with static nuclei and a 600 eV cutoff, on a neutral periodic film of Zr12O24 with 14 Å of vacuum and a dipole correction. It was cut from the crystal's r²SCAN+rVV10 structure (indexed on a cell of 5.130, 5.234 and 5.291 Å at 90.0°, 99.1° and 90.0°), with a face of 4.976 × 5.133 Å at 80.9°. Energies are on a 2×2 k-mesh that is shifted off Γ. Levels are on a 2×2 one with Γ, which can miss a band's edge, and so are HSE06's energies, as differences from r²SCAN+rVV10's. One-shot HSE06 is HSE06's energy and levels on r²SCAN+rVV10's orbitals, without self-consistency. There is no vibrational energy, substrate or electrode. The learned potential PET-MAD, with an electrostatic term of ours, relaxed 209 arrangements of a face on 1 cut between the layers of cations, with the inside held, and then 10 whole films. It also relaxed 12 starts made from the forms that like films take at another thickness or strain, in a smaller cell or in a like compound. With steps from PET-MAD, r²SCAN+rVV10 relaxed 1 structure. No larger cell was searched, and no other phase unless this film or a like one fell into it. Every atom was free, with no symmetry. The other functionals' values are single points on that structure and on its crystal's. By our own marks, a film keeps its phase if at most a twentieth of its middle layers' bonds break, as few are new, and as vectors they lie within 0.42 Å of the crystal's on average. A bond that moves by over 1.2 Å counts as broken.", "known_errors": ["r²SCAN+rVV10's bare surface energies, as means over Wulff shapes, against 17 measured on oxides, nearly all by calorimetry on powders: 28% off on average (our mark is 25%), and 7 are too large in size; the changes between them are 79% off (mark 50%), and 37 of 49 go the right way. This missed our marks. The measurements disagree too: monoclinic ZrO2 has 3.45 J/m² by its heat of solution (Radha et al., 2009), and 1.93 by that of adsorbing water (Drazin and Castro, 2015).", "r²SCAN+rVV10's shifts of the outer atoms, against 18 from diffraction on TiO2, Al2O3, MgO and ZnO: 64% off on average (our mark is 40%), and 12 are too large in size; 16 of 18 have the right sign. This missed our marks.", "The crystals' ionisation energies in HSE06, one-shot or self-consistent, against 9 from photoemission on oxides and GaN: 7% off on average (our mark is 10%), and 3 are too large in size; the changes between them are 71% off (mark 50%), and 24 of 27 go the right way. This missed our marks.", "A search with twice the effort, from another seed, found a lower form, by over 0.02 J/m², in 0 of 40 bare films that keep their phase. The largest gain was 0.00 J/m², or 0% of their mean surface energy.", "The records give the forms so found, but a film with no such start may have missed as much.", "In PBEsol, Quantum ESPRESSO's energies for each area differ from VASP's by 1.1% on average, in 82 of our bare films.", "On average over the 319 of our bare ZrO2 films that had both, one-shot HSE06 differs from self-consistent HSE06 by 0.2% in the energy for each area, +0.05 eV (+0.6%) in the ionisation energy and +0.12 eV (+2.4%) in the gap."], "thickness_at_the_crystal's_density_nm": 1.6, "r²SCAN+rVV10_phase": "Of the 42 bonds that its middle has as cut, it has broken 2, and it has made 0 new. As vectors they lie 0.23 Å from the crystal's. The coordination there is 6.6. So it keeps its phase.", "energies": {"about": "The film's energy over that of its crystal under the same strain, for the area of its two faces, so it's their mean.", "surface_energy_J_per_m2": {"r²SCAN+rVV10": 1.646, "r²SCAN": 1.407, "PBEsol": 1.333, "LDA": 1.571, "one-shot HSE06": 1.265, "HSE06": 1.265, "spread_as_percent_of_the_main_value": 23}, "the_compound's_usual_phase": "monoclinic (P2₁/c)", "the_film's_energy_over_that_phase's_crystal_meV_per_cation": {"r²SCAN+rVV10": 480.0, "r²SCAN": 432.3, "PBEsol": 391.6, "LDA": 427.5, "one-shot HSE06": 391.1, "HSE06": 391.7}, "its_own_crystal's_part_of_that_meV_per_cation": {"r²SCAN+rVV10": 48.2, "r²SCAN": 63.2, "PBEsol": 41.8, "LDA": 15.5, "one-shot HSE06": 59.3, "HSE06": 60.0}}, "r²SCAN+rVV10_stress": {"about": "The film's stress beyond its crystal's, as the mean of its two faces. It's positive where a face would shrink, and x is along the cell's first axis.", "surface_stress_N_per_m": {"xx": -1.58, "yy": 0.24, "xy": 0.58}, "the_crystal's_own_GPa": {"xx": -8.19, "yy": -7.41, "xy": 2.89}}, "levels_eV": {"the_top's_vacuum_over_the_bottom's": {"r²SCAN+rVV10": 0.0, "r²SCAN": 0.0, "PBEsol": 0.0, "LDA": 0.0, "HSE06": 0.0}, "about_the_edges": "Against the vacuum beside each face. The film's own edges are its last filled and first empty levels, wherever in the film they lie. The crystal's edges are those of the bulk, placed by the mean potential at the middle layers' cations, so they leave out surface states and confinement.", "the_film's_own_edges": {"r²SCAN+rVV10": {"top": {"ionisation_energy": 8.33, "electron_affinity": 4.36}, "bottom": {"ionisation_energy": 8.33, "electron_affinity": 4.36}, "gap": 3.97}, "one-shot HSE06": {"top": {"ionisation_energy": 9.07, "electron_affinity": 3.9}, "bottom": {"ionisation_energy": 9.07, "electron_affinity": 3.9}, "gap": 5.17}, "HSE06": {"top": {"ionisation_energy": 9.11, "electron_affinity": 4.02}, "bottom": {"ionisation_energy": 9.11, "electron_affinity": 4.02}, "gap": 5.09}}, "the_crystal's_edges": {"r²SCAN+rVV10": {"top": {"ionisation_energy": 8.27, "electron_affinity": 4.01}, "bottom": {"ionisation_energy": 8.27, "electron_affinity": 4.01}, "gap": 4.26}, "one-shot HSE06": {"top": {"ionisation_energy": 9.01, "electron_affinity": 3.58}, "bottom": {"ionisation_energy": 9.01, "electron_affinity": 3.58}, "gap": 5.44}, "HSE06": {"top": {"ionisation_energy": 9.05, "electron_affinity": 3.68}, "bottom": {"ionisation_energy": 9.05, "electron_affinity": 3.68}, "gap": 5.37}}}, "r²SCAN+rVV10_structure": {"about": "Coordinations are Hoppe's effective ones, with their weighted bond lengths. An anion's charge is Bader's, with its hydrogens'. A face's anions are those down to 1.2 Å under its outer layer of cations.", "space_group_within_0.05_A": "Pc", "its_cut_leaves_two_like_faces": true, "the_crystal": {"coordination": 6.8, "bond_A": 2.133, "bader_charge_e": 2.66, "anions": ["4 O on 3 cations at 2.10 Å, -1.31 e", "4 O on 4 cations at 2.18 Å, -1.35 e"]}, "layers_of_cations_from_the_top": {"coordination": [5.2, 6.4, 6.6, 6.6, 6.4, 5.2], "bond_A": [2.064, 2.121, 2.122, 2.122, 2.121, 2.064], "bader_charge_e": [2.61, 2.65, 2.66, 2.66, 2.65, 2.61]}, "spacings_between_them_A": [2.482, 2.725, 2.657, 2.725, 2.482], "their_changes_from_the_crystal's_percent": [-7.1, 2.0, -0.6, 2.0, -7.1], "each_face's_anions_and_any_foreign_ones_inside": {"top": ["2 O on 2 cations at 1.97 Å, -1.23 e", "2 O on 4 cations at 2.21 Å, -1.37 e"], "bottom": ["2 O on 2 cations at 1.97 Å, -1.23 e", "2 O on 4 cations at 2.21 Å, -1.37 e"]}, "cell_A": [[4.976, 0.0, 0.0], [0.815, 5.067, 0.0], [0.0, 0.0, 29.3]], "fractional_positions": {"O": "0.4972 0.5193 0.7605; 0.9972 0.0149 0.7600; 0.9942 0.5219 0.6954; 0.4975 0.0129 0.6930; 0.4996 0.5085 0.6702; 0.9908 0.0383 0.6663; 0.0878 0.6323 0.6077; 0.5392 0.0262 0.5975; 0.5885 0.5292 0.5838; 0.0666 0.1659 0.5756; 0.9157 0.8296 0.5197; 0.4351 0.0367 0.5014; 0.4351 0.5367 0.4986; 0.9157 0.3296 0.4803; 0.0666 0.6658 0.4244; 0.5886 0.0292 0.4162; 0.5392 0.5261 0.4025; 0.0879 0.1322 0.3923; 0.9908 0.5382 0.3337; 0.4997 0.0084 0.3298; 0.4975 0.5128 0.3070; 0.9942 0.0218 0.3046; 0.9972 0.5146 0.2400; 0.4972 0.0189 0.2395", "Zr": "0.7467 0.2656 0.7231; 0.2482 0.7662 0.7231; 0.7403 0.7530 0.6405; 0.2467 0.2734 0.6362; 0.2802 0.7996 0.5530; 0.7210 0.2356 0.5377; 0.7210 0.7356 0.4623; 0.2802 0.2996 0.4470; 0.2467 0.7733 0.3638; 0.7403 0.2529 0.3595; 0.7469 0.7654 0.2770; 0.2484 0.2660 0.2769"}}, "run_times": ["a crystal's r²SCAN+rVV10 relaxation in VASP, with steps from PET-MAD, 11 runs (12 to 24 atoms): 274 to 1,537 s each on 16 vCPUs (AMD EPYC, Intel Xeon).", "a search of the faces with the learned potential PET-MAD, 2 runs (36 atoms): 194 to 210 s each on 16 vCPUs (AMD EPYC, Intel Xeon).", "a film's r²SCAN+rVV10 relaxation in VASP, with steps from PET-MAD (36 atoms): 579 s on 16 vCPUs (Intel Xeon).", "relaxations with the learned potential PET-MAD (36 atoms): 52 s on 8 vCPUs (AMD EPYC).", "a film's single points in VASP, in r²SCAN+rVV10, r²SCAN, PBEsol and the LDA, with Bader's charges by critic2 (36 atoms): 798 s on 16 vCPUs (Intel Xeon).", "a film's one-shot HSE06 single point in VASP, after one in r²SCAN+rVV10 (36 atoms): 417 s on 16 vCPUs (Intel Xeon).", "a film's HSE06 single point in VASP, after one in r²SCAN+rVV10 (36 atoms): 1,709 s on 32 vCPUs (AMD EPYC).", "a crystal's single points in VASP, in r²SCAN+rVV10, r²SCAN, PBEsol and the LDA, with Bader's charges by critic2, 2 runs (12 atoms): 173 to 187 s each on 8 vCPUs (AMD EPYC).", "a crystal's one-shot HSE06 single point in VASP, after one in r²SCAN+rVV10, 3 runs (12 atoms): 112 to 197 s each on 8 vCPUs (AMD EPYC).", "a crystal's HSE06 single point in VASP, after one in r²SCAN+rVV10, 2 runs (12 atoms): 683 to 1,066 s each on 16 vCPUs (AMD EPYC).", "a crystal's single points in VASP, in r²SCAN+rVV10, r²SCAN, PBEsol and the LDA, with Bader's charges by critic2 (12 atoms): 179 s on 16 vCPUs (AMD EPYC).", "a crystal's HSE06 single point in VASP, after one in r²SCAN+rVV10 (12 atoms): 1,148 s on 32 vCPUs (AMD EPYC).", "a crystal's r²SCAN+rVV10 relaxation in VASP, with steps from PET-MAD, 2 runs (12 atoms): 330 to 446 s each on 8 vCPUs (Intel Xeon)."]}